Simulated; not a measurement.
{"series": "A molecule breaks one of a surface atom's bonds (the etchant: HF; the proton's relay: H₂O; the surface: amorphous Si₂N₂O with 1.7 NH₂, 3.4 OH and 3.4 NH per nm²; the site: 1; the bond: to *NH (a back bond); the atom's bonds to the solid: 3)", "what_changes": "the atom's end groups", "about": "These values are gathered from the members' own records, and the series may have further members that aren't given here. A pair of members is compared in the methods that have both. The methods disagree on it if two put it in opposite orders, each by more than any stated margin, and it's otherwise too close to tell if one is within that margin. Signs are counted likewise. A percentage is null where the mean size is within the margin. Agreement between methods doesn't show that they're right.", "quantities": [{"quantity": "the barrier from the lowest earlier minimum on the surface to the saddle, in eV", "methods_and_checks": ["Plane-wave PAW DFT on slabs in VASP 6.6.1, with no zero-point terms. A learned potential proposed the structures, r²SCAN+rVV10 converged them, and any other method is a single point on those. Where 17 saddles from the same search were set against experiments, mostly for small molecules on silicon and metals, r²SCAN+rVV10's energy from the gas was off by 0.38 eV on average (70% of their mean size), and too low in 16. Against seven measured activation energies of eliminations from silanes, halodisilanes and germanes in the gas, r²SCAN+rVV10 with zero-point terms was off by 0.18 eV on average (8%), and missed our mark on the changes between like reactions (0.28 eV off, or about 100% of their mean size). On those molecules ωB97M-V (7%) and CCSD(T) (5%) met our marks. The highest step of one atom's removal didn't predict the measured activation energies of eight whole etches of Si and SiO₂, and missed our mark. Three of those, all by halogens or their atoms, had a stage for which no path to a stable product was found, and the other five were off by 0.8 eV on average (about 80%). These checks, and any counts of repeated searches, are from calculations in our DFT code, another code. The quickest 26 of 28 steps that were searched afresh in both codes had the same sort of outcome, though in one a search found only a part of the path. Their r²SCAN+rVV10 barriers and other energies differed by a mean 0.018 eV (under 2%), and by at most 0.05 eV but for two reaction energies (0.13 and 0.28 eV), whose searches probably found different products. The other 2 weren't compared. RPBE has no dispersion term, so can put a state that dispersion binds, as it does a large adsorbed molecule, far too high. The methods' agreement is therefore also counted without it."], "members": [{"member": "(OH)", "note": "Its own record lists a doubt.", "r²SCAN+rVV10": 1.27, "HSE06-D3(BJ)": 1.37, "rev-vdW-DF2": 1.26, "RPBE": 1.62}, {"member": "F", "note": "Its own record lists a doubt. In its adsorbed complex a proton is shared or has passed to a base.", "r²SCAN+rVV10": 1.21, "HSE06-D3(BJ)": 1.27, "rev-vdW-DF2": 1.21, "RPBE": 1.52}], "agreement": {"margin": 0.03, "all methods but RPBE": {"on_each_member's_sign": {"agree": 2, "disagree": 0}, "on_each_pair's_order": {"agree": 1, "disagree": 0}}, "all methods": {"on_each_member's_sign": {"agree": 2, "disagree": 0}, "on_each_pair's_order": {"agree": 1, "disagree": 0}}, "HSE06-D3(BJ) against r²SCAN+rVV10": {"on_each_member's_sign": {"agree": 2, "disagree": 0}, "on_each_pair's_order": {"agree": 1, "disagree": 0}, "mean_difference": 0.08, "mean_absolute_difference_as_percent_of_the_mean_size": 6.5, "mean_absolute_difference_in_changes_between_members_as_percent_of_their_mean_size": 66.7}, "rev-vdW-DF2 against r²SCAN+rVV10": {"on_each_member's_sign": {"agree": 2, "disagree": 0}, "on_each_pair's_order": {"agree": 1, "disagree": 0}, "mean_difference": -0.005, "mean_absolute_difference_as_percent_of_the_mean_size": 0.4, "mean_absolute_difference_in_changes_between_members_as_percent_of_their_mean_size": 16.7}, "RPBE against r²SCAN+rVV10": {"on_each_member's_sign": {"agree": 2, "disagree": 0}, "on_each_pair's_order": {"agree": 1, "disagree": 0}, "mean_difference": 0.33, "mean_absolute_difference_as_percent_of_the_mean_size": 26.6, "mean_absolute_difference_in_changes_between_members_as_percent_of_their_mean_size": 66.7}}}, {"quantity": "the largest rise on the whole way from the reactants to the products, any desorption included, in eV", "methods_and_checks": ["Plane-wave PAW DFT on slabs in VASP 6.6.1, with no zero-point terms. A learned potential proposed the structures, r²SCAN+rVV10 converged them, and any other method is a single point on those. Where 17 saddles from the same search were set against experiments, mostly for small molecules on silicon and metals, r²SCAN+rVV10's energy from the gas was off by 0.38 eV on average (70% of their mean size), and too low in 16. Against seven measured activation energies of eliminations from silanes, halodisilanes and germanes in the gas, r²SCAN+rVV10 with zero-point terms was off by 0.18 eV on average (8%), and missed our mark on the changes between like reactions (0.28 eV off, or about 100% of their mean size). On those molecules ωB97M-V (7%) and CCSD(T) (5%) met our marks. The highest step of one atom's removal didn't predict the measured activation energies of eight whole etches of Si and SiO₂, and missed our mark. Three of those, all by halogens or their atoms, had a stage for which no path to a stable product was found, and the other five were off by 0.8 eV on average (about 80%). These checks, and any counts of repeated searches, are from calculations in our DFT code, another code. The quickest 26 of 28 steps that were searched afresh in both codes had the same sort of outcome, though in one a search found only a part of the path. Their r²SCAN+rVV10 barriers and other energies differed by a mean 0.018 eV (under 2%), and by at most 0.05 eV but for two reaction energies (0.13 and 0.28 eV), whose searches probably found different products. The other 2 weren't compared. RPBE has no dispersion term, so can put a state that dispersion binds, as it does a large adsorbed molecule, far too high. The methods' agreement is therefore also counted without it."], "members": [{"member": "(OH)", "note": "Its own record lists a doubt.", "r²SCAN+rVV10": 1.27, "HSE06-D3(BJ)": 1.37, "rev-vdW-DF2": 1.26, "RPBE": 1.62}, {"member": "F", "note": "Its own record lists a doubt. In its adsorbed complex a proton is shared or has passed to a base.", "r²SCAN+rVV10": 1.21, "HSE06-D3(BJ)": 1.27, "rev-vdW-DF2": 1.21, "RPBE": 1.52}], "agreement": {"margin": 0.03, "all methods but RPBE": {"on_each_member's_sign": {"agree": 2, "disagree": 0}, "on_each_pair's_order": {"agree": 1, "disagree": 0}}, "all methods": {"on_each_member's_sign": {"agree": 2, "disagree": 0}, "on_each_pair's_order": {"agree": 1, "disagree": 0}}, "HSE06-D3(BJ) against r²SCAN+rVV10": {"on_each_member's_sign": {"agree": 2, "disagree": 0}, "on_each_pair's_order": {"agree": 1, "disagree": 0}, "mean_difference": 0.08, "mean_absolute_difference_as_percent_of_the_mean_size": 6.5, "mean_absolute_difference_in_changes_between_members_as_percent_of_their_mean_size": 66.7}, "rev-vdW-DF2 against r²SCAN+rVV10": {"on_each_member's_sign": {"agree": 2, "disagree": 0}, "on_each_pair's_order": {"agree": 1, "disagree": 0}, "mean_difference": -0.005, "mean_absolute_difference_as_percent_of_the_mean_size": 0.4, "mean_absolute_difference_in_changes_between_members_as_percent_of_their_mean_size": 16.7}, "RPBE against r²SCAN+rVV10": {"on_each_member's_sign": {"agree": 2, "disagree": 0}, "on_each_pair's_order": {"agree": 1, "disagree": 0}, "mean_difference": 0.33, "mean_absolute_difference_as_percent_of_the_mean_size": 26.6, "mean_absolute_difference_in_changes_between_members_as_percent_of_their_mean_size": 66.7}}}, {"quantity": "the saddle's energy from the gas, in eV", "methods_and_checks": ["Plane-wave PAW DFT on slabs in VASP 6.6.1, with no zero-point terms. A learned potential proposed the structures, r²SCAN+rVV10 converged them, and any other method is a single point on those. Where 17 saddles from the same search were set against experiments, mostly for small molecules on silicon and metals, r²SCAN+rVV10's energy from the gas was off by 0.38 eV on average (70% of their mean size), and too low in 16. Against seven measured activation energies of eliminations from silanes, halodisilanes and germanes in the gas, r²SCAN+rVV10 with zero-point terms was off by 0.18 eV on average (8%), and missed our mark on the changes between like reactions (0.28 eV off, or about 100% of their mean size). On those molecules ωB97M-V (7%) and CCSD(T) (5%) met our marks. The highest step of one atom's removal didn't predict the measured activation energies of eight whole etches of Si and SiO₂, and missed our mark. Three of those, all by halogens or their atoms, had a stage for which no path to a stable product was found, and the other five were off by 0.8 eV on average (about 80%). These checks, and any counts of repeated searches, are from calculations in our DFT code, another code. The quickest 26 of 28 steps that were searched afresh in both codes had the same sort of outcome, though in one a search found only a part of the path. Their r²SCAN+rVV10 barriers and other energies differed by a mean 0.018 eV (under 2%), and by at most 0.05 eV but for two reaction energies (0.13 and 0.28 eV), whose searches probably found different products. The other 2 weren't compared. RPBE has no dispersion term, so can put a state that dispersion binds, as it does a large adsorbed molecule, far too high. The methods' agreement is therefore also counted without it."], "members": [{"member": "(OH)", "note": "Its own record lists a doubt.", "r²SCAN+rVV10": -0.41, "HSE06-D3(BJ)": -0.17, "rev-vdW-DF2": -0.32, "RPBE": 0.78}, {"member": "F", "note": "Its own record lists a doubt. In its adsorbed complex a proton is shared or has passed to a base.", "r²SCAN+rVV10": -0.47, "HSE06-D3(BJ)": -0.22, "rev-vdW-DF2": -0.37, "RPBE": 0.74}], "agreement": {"margin": 0.03, "all methods but RPBE": {"on_each_member's_sign": {"agree": 2, "disagree": 0}, "on_each_pair's_order": {"agree": 1, "disagree": 0}}, "all methods": {"on_each_member's_sign": {"agree": 0, "disagree": 2}, "on_each_pair's_order": {"agree": 1, "disagree": 0}}, "HSE06-D3(BJ) against r²SCAN+rVV10": {"on_each_member's_sign": {"agree": 2, "disagree": 0}, "on_each_pair's_order": {"agree": 1, "disagree": 0}, "mean_difference": 0.245, "mean_absolute_difference_as_percent_of_the_mean_size": 55.7, "mean_absolute_difference_in_changes_between_members_as_percent_of_their_mean_size": 16.7}, "rev-vdW-DF2 against r²SCAN+rVV10": {"on_each_member's_sign": {"agree": 2, "disagree": 0}, "on_each_pair's_order": {"agree": 1, "disagree": 0}, "mean_difference": 0.095, "mean_absolute_difference_as_percent_of_the_mean_size": 21.6, "mean_absolute_difference_in_changes_between_members_as_percent_of_their_mean_size": 16.7}, "RPBE against r²SCAN+rVV10": {"on_each_member's_sign": {"agree": 0, "disagree": 2}, "on_each_pair's_order": {"agree": 1, "disagree": 0}, "mean_difference": 1.2, "mean_absolute_difference_as_percent_of_the_mean_size": 272.7, "mean_absolute_difference_in_changes_between_members_as_percent_of_their_mean_size": 33.3}}}, {"quantity": "the adsorption energy, in eV", "methods_and_checks": ["Plane-wave PAW DFT on slabs in VASP 6.6.1, with no zero-point terms. A learned potential proposed the structures, r²SCAN+rVV10 converged them, and any other method is a single point on those. Where 17 saddles from the same search were set against experiments, mostly for small molecules on silicon and metals, r²SCAN+rVV10's energy from the gas was off by 0.38 eV on average (70% of their mean size), and too low in 16. Against seven measured activation energies of eliminations from silanes, halodisilanes and germanes in the gas, r²SCAN+rVV10 with zero-point terms was off by 0.18 eV on average (8%), and missed our mark on the changes between like reactions (0.28 eV off, or about 100% of their mean size). On those molecules ωB97M-V (7%) and CCSD(T) (5%) met our marks. The highest step of one atom's removal didn't predict the measured activation energies of eight whole etches of Si and SiO₂, and missed our mark. Three of those, all by halogens or their atoms, had a stage for which no path to a stable product was found, and the other five were off by 0.8 eV on average (about 80%). These checks, and any counts of repeated searches, are from calculations in our DFT code, another code. The quickest 26 of 28 steps that were searched afresh in both codes had the same sort of outcome, though in one a search found only a part of the path. Their r²SCAN+rVV10 barriers and other energies differed by a mean 0.018 eV (under 2%), and by at most 0.05 eV but for two reaction energies (0.13 and 0.28 eV), whose searches probably found different products. The other 2 weren't compared. RPBE has no dispersion term, so can put a state that dispersion binds, as it does a large adsorbed molecule, far too high. The methods' agreement is therefore also counted without it."], "members": [{"member": "(OH)", "note": "Its own record lists a doubt.", "r²SCAN+rVV10": -1.68, "HSE06-D3(BJ)": -1.54, "rev-vdW-DF2": -1.58, "RPBE": -0.85}, {"member": "F", "note": "Its own record lists a doubt. In its adsorbed complex a proton is shared or has passed to a base.", "r²SCAN+rVV10": -1.68, "HSE06-D3(BJ)": -1.49, "rev-vdW-DF2": -1.58, "RPBE": -0.78}], "agreement": {"margin": 0.03, "all methods but RPBE": {"on_each_member's_sign": {"agree": 2, "disagree": 0}, "on_each_pair's_order": {"agree": 0, "disagree": 0, "too_close_to_tell": 1}}, "all methods": {"on_each_member's_sign": {"agree": 2, "disagree": 0}, "on_each_pair's_order": {"agree": 0, "disagree": 0, "too_close_to_tell": 1}}, "HSE06-D3(BJ) against r²SCAN+rVV10": {"on_each_member's_sign": {"agree": 2, "disagree": 0}, "on_each_pair's_order": {"agree": 0, "disagree": 0, "too_close_to_tell": 1}, "mean_difference": 0.165, "mean_absolute_difference_as_percent_of_the_mean_size": 9.8, "mean_absolute_difference_in_changes_between_members_as_percent_of_their_mean_size": null}, "rev-vdW-DF2 against r²SCAN+rVV10": {"on_each_member's_sign": {"agree": 2, "disagree": 0}, "on_each_pair's_order": {"agree": 0, "disagree": 0, "too_close_to_tell": 1}, "mean_difference": 0.1, "mean_absolute_difference_as_percent_of_the_mean_size": 6.0, "mean_absolute_difference_in_changes_between_members_as_percent_of_their_mean_size": null}, "RPBE against r²SCAN+rVV10": {"on_each_member's_sign": {"agree": 2, "disagree": 0}, "on_each_pair's_order": {"agree": 0, "disagree": 0, "too_close_to_tell": 1}, "mean_difference": 0.865, "mean_absolute_difference_as_percent_of_the_mean_size": 51.5, "mean_absolute_difference_in_changes_between_members_as_percent_of_their_mean_size": null}}}, {"quantity": "the reaction energy, in eV", "methods_and_checks": ["Plane-wave PAW DFT on slabs in VASP 6.6.1, with no zero-point terms. A learned potential proposed the structures, r²SCAN+rVV10 converged them, and any other method is a single point on those. Where 17 saddles from the same search were set against experiments, mostly for small molecules on silicon and metals, r²SCAN+rVV10's energy from the gas was off by 0.38 eV on average (70% of their mean size), and too low in 16. Against seven measured activation energies of eliminations from silanes, halodisilanes and germanes in the gas, r²SCAN+rVV10 with zero-point terms was off by 0.18 eV on average (8%), and missed our mark on the changes between like reactions (0.28 eV off, or about 100% of their mean size). On those molecules ωB97M-V (7%) and CCSD(T) (5%) met our marks. The highest step of one atom's removal didn't predict the measured activation energies of eight whole etches of Si and SiO₂, and missed our mark. Three of those, all by halogens or their atoms, had a stage for which no path to a stable product was found, and the other five were off by 0.8 eV on average (about 80%). These checks, and any counts of repeated searches, are from calculations in our DFT code, another code. The quickest 26 of 28 steps that were searched afresh in both codes had the same sort of outcome, though in one a search found only a part of the path. Their r²SCAN+rVV10 barriers and other energies differed by a mean 0.018 eV (under 2%), and by at most 0.05 eV but for two reaction energies (0.13 and 0.28 eV), whose searches probably found different products. The other 2 weren't compared. RPBE has no dispersion term, so can put a state that dispersion binds, as it does a large adsorbed molecule, far too high. The methods' agreement is therefore also counted without it."], "members": [{"member": "(OH)", "note": "Its own record lists a doubt. It's to the lowest product found. The path's own is -1.21 eV in r²SCAN+rVV10.", "r²SCAN+rVV10": -1.3, "HSE06-D3(BJ)": -1.1, "rev-vdW-DF2": -1.09, "RPBE": -0.6}, {"member": "F", "note": "Its own record lists a doubt. In its adsorbed complex a proton is shared or has passed to a base.", "r²SCAN+rVV10": -1.37, "HSE06-D3(BJ)": -1.17, "rev-vdW-DF2": -1.15, "RPBE": -0.72}], "agreement": {"margin": 0.03, "all methods but RPBE": {"on_each_member's_sign": {"agree": 2, "disagree": 0}, "on_each_pair's_order": {"agree": 1, "disagree": 0}}, "all methods": {"on_each_member's_sign": {"agree": 2, "disagree": 0}, "on_each_pair's_order": {"agree": 1, "disagree": 0}}, "HSE06-D3(BJ) against r²SCAN+rVV10": {"on_each_member's_sign": {"agree": 2, "disagree": 0}, "on_each_pair's_order": {"agree": 1, "disagree": 0}, "mean_difference": 0.2, "mean_absolute_difference_as_percent_of_the_mean_size": 15.0, "mean_absolute_difference_in_changes_between_members_as_percent_of_their_mean_size": 0.0}, "rev-vdW-DF2 against r²SCAN+rVV10": {"on_each_member's_sign": {"agree": 2, "disagree": 0}, "on_each_pair's_order": {"agree": 1, "disagree": 0}, "mean_difference": 0.215, "mean_absolute_difference_as_percent_of_the_mean_size": 16.1, "mean_absolute_difference_in_changes_between_members_as_percent_of_their_mean_size": 14.3}, "RPBE against r²SCAN+rVV10": {"on_each_member's_sign": {"agree": 2, "disagree": 0}, "on_each_pair's_order": {"agree": 1, "disagree": 0}, "mean_difference": 0.675, "mean_absolute_difference_as_percent_of_the_mean_size": 50.6, "mean_absolute_difference_in_changes_between_members_as_percent_of_their_mean_size": 71.4}}}]}